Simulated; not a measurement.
{"formula": "Mg8AuGa2", "space_group": "C2/m", "property": "electric field gradients and quadrupole couplings", "method": {"name": "r²SCAN", "program": "dft", "known_error": "These runs use's own PAW data, which differ from the ground state's."}, "notes": ["The gradients are for atoms at rest. Vzz is the tensor's principal value of largest size. A coupling is the size of eQVzz/h, for the isotope's tabulated quadrupole moment Q (Stone, IAEA, INDC(NDS)-0833, 2021). A site's number counts its element's sites in the structure's order.", "Spin–orbit coupling is left out, which can move the gradients at and beside Au. In our tests it moved some heavy elements' by next to nothing, and Bi's in Bi₂Se₃ by over half."], "caution": "Some of these results are doubtful; see the notes after them.", "structure": {"cell": {"a": 15.675, "b": 4.567, "c": 6.715, "beta": 113.22}, "sites": [["Mg", "4i", 0.0969, 0, 0.4422], ["Mg", "4i", 0.165, 0, 0.9354], ["Mg", "4i", 0.3095, 0, 0.7246], ["Mg", "4i", 0.4771, 0, 0.2145], ["Au", "2a", 0, 0, 0], ["Ga", "4i", 0.3215, 0, 0.3223]], "relaxed_in": "r²SCAN", "starting_structure": "a calculated one from the Alexandria database"}, "values": {"sites": {"Mg1": {"Vzz_1e21_V_per_m2": 2.06, "asymmetry": 0.43, "isotope": "25Mg", "quadrupole_coupling_size_MHz": 9.91, "highest_NQR_line_MHz": 2.87}, "Mg2": {"Vzz_1e21_V_per_m2": -0.49, "asymmetry": 0.71, "isotope": "25Mg", "quadrupole_coupling_size_MHz": 2.34, "highest_NQR_line_MHz": 0.649}, "Mg3": {"Vzz_1e21_V_per_m2": -0.78, "asymmetry": 0.19, "isotope": "25Mg", "quadrupole_coupling_size_MHz": 3.77, "highest_NQR_line_MHz": 1.12}, "Mg4": {"Vzz_1e21_V_per_m2": 1.3, "asymmetry": 0.4, "isotope": "25Mg", "quadrupole_coupling_size_MHz": 6.24, "highest_NQR_line_MHz": 1.82}, "Au": {"Vzz_1e21_V_per_m2": -8.63, "asymmetry": 0.03, "Vzz_axis": "along c", "isotope": "197Au", "quadrupole_coupling_size_MHz": 114, "highest_NQR_line_MHz": 57.1}, "Ga": {"Vzz_1e21_V_per_m2": 2.5, "asymmetry": 0.78, "isotope": "69Ga", "quadrupole_coupling_size_MHz": 10.4, "highest_NQR_line_MHz": 5.68}}}, "ground_state": {"method": "r²SCAN", "program": "dft", "energy_above_hull_meV_per_atom": 35, "magnetic_order": "none"}, "notes_on_the_results": {"notes": ["At Au, a coarser mesh of k-points changes the gradient by 9%.", "By Löwdin's projections in the DFT code, Au's d orbitals hold 9.81 electrons, and dxy + dx²−y² − (dxz + dyz)/2 − dz² is +0.01, with z along the axis of Vzz. These counts move charge from anions to cations, so they compare only between sites with like neighbours, and to about 0.03 electron. A positive imbalance makes Vzz more positive, but uneven p orbitals, which aren't counted, often outweigh it.", "The gradient at Au is less sure than the known error says. Those of linear gold(I) were 11 to 38% too small, and those of square-planar gold(III) up to 1.9 mm/s off, most of all where the measured one is near zero.", "At Mg1, Mg2, Mg3, Mg4 and Ga, a coarser mesh of k-points may change the gradient by up to a quarter, or by 0.04 × 10²¹ V/m² where it is small."]}, "run_times": {"this_property": ["r²SCAN single point with electric field gradients (11 atoms, 960 k-points): 1.9 min on 4 vCPUs (Intel Xeon).", "r²SCAN single point with electric field gradients on a coarser k-mesh as a check (11 atoms, 432 k-points): 58 s on 4 vCPUs (Intel Xeon).", "r²SCAN single point (11 atoms, 432 k-points): 15 s on 16 vCPUs (AMD EPYC).", "Together these used 16 vCPU-minutes."]}}